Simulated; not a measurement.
{"formula": "Sc4Mg2Zr", "space_group": "Cmmm", "property": "Bader charges", "method": {"name": "r²SCAN, with Bader's analysis of the density", "program": "our DFT code", "known_error": "In our tests on over 100 crystals, our DFT code's and VASP's mean charges of an element differed by 0.01 e in the median, and by about 0.3 e at most, in perchlorates, where our DFT code's match a calculation with all the electrons."}, "notes": ["Sites are numbered by element in the order of the structure's list, and are given only where an element's atoms differ by 0.05 e or more.", "A Bader charge is not an oxidation state: in a salt it's usually smaller, and in an alloy it also counts how the atoms share the space.", "Our own script averages the atoms' charges, and gives any maximum of the density on a bond between two like atoms of a non-metal or metalloid to those atoms.", "Electrons between the atoms, as in an electride, count as an atom's unless the density has a maximum there."], "caution": "The crystal's structure or ground state is in some doubt; see the notes after the results.", "structure": {"cell": {"a": 3.248, "b": 32.882, "c": 3.215}, "sites": [["Sc", "4i", 0, 0.0688, 0], ["Sc", "4j", 0, 0.3598, 0.5], ["Mg", "4i", 0, 0.2098, 0], ["Zr", "2c", 0.5, 0, 0.5]], "relaxed_in": "r²SCAN", "starting_structure": "a calculated one from the Alexandria database"}, "values": {"mean_charges_e": {"Sc": 0.5, "Mg": -0.36, "Zr": -1.27}, "charges_of_unlike_sites_e": {"Sc1": 0.85, "Sc2": 0.15}, "mean_basin_volumes_Å3": {"Sc": 20.4, "Mg": 27.9, "Zr": 34.3}}, "ground_state": {"method": "r²SCAN", "program": "our DFT code", "energy_above_hull_meV_per_atom": 103, "magnetic_order": "antiferromagnetic"}, "notes_on_the_results": {"notes": ["The remaining notes are on the crystal's structure and ground state.", "DFT often gives a metal weak moments that the real one lacks, so this one's may not be real.", "Against the structure on which the magnetic orders were first compared, the lowest one's relaxation strains the crystal by up to 3.4%."]}, "run_times": {"this_property": ["Our DFT code, r²SCAN single point with Bader charges (7 atoms, 484 k-points, spin-polarised): 50 s on 16 vCPUs (AMD EPYC)."]}}